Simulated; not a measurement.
{"material": "amorphous Fe₇₈Co₁₂B₁₀", "nominal_atomic_percent": {"B": 10.0, "Co": 12.0, "Fe": 78.0}, "how_its_cells_were_made": "The learned potential PET-OMat-S 1.0 cooled 4 melts of about 100 atoms (starting temperature 2700 to 3100 K) at 74 to 84 K/ps, with its pressure corrected to DFT's, to 45% of their starting temperature, and then to 300 K in a few ps. VASP, in r²SCAN at one k-point, with collinear spin from a ferromagnetic start, then relaxed each glass's atoms and volume at 0 K. So fast a quench leaves more disorder than a real glass has, and the composition may really crystallise or unmix.", "cell": "Number 2 of 4. One cell's values scatter about the glass's.", "atoms_in_the_cell": {"B": 10, "Co": 12, "Fe": 78}, "structure": {"method": "A learned potential's quench, relaxed in r²SCAN by VASP.", "cubic_cell_side_angstrom": 10.407, "positions_angstrom": {"B": [[1.55, 2.93, 5.22], [6.09, 5.05, 9.01], [8.73, 9.75, 2.53], [6.16, 10.03, 7.63], [7.81, 8.4, 5.42], [2.73, 4.09, 9.15], [5.79, 1.18, 4.63], [8.9, 4.83, 4.35], [0.12, 9.69, 2.21], [2.88, 10.14, 5.25]], "Co": [[0.04, 10.09, 6.9], [2.08, 5.29, 2.63], [9.59, 7.93, 2.04], [8.19, 2.42, 0.04], [1.37, 8.47, 8.13], [6.28, 6.6, 0.15], [1.29, 6.52, 6.65], [7.35, 4.59, 0.07], [2.7, 5.99, 8.39], [3.27, 3.84, 4.5], [5.44, 2.8, 3.19], [3.81, 2.51, 10.07]], "Fe": [[9.75, 9.29, 4.49], [1.24, 0.9, 1.03], [1.8, 10.25, 3.27], [5.73, 7.39, 4.82], [4.19, 5.12, 10.25], [7.29, 9.0, 1.13], [1.64, 2.6, 3.08], [5.62, 7.51, 2.43], [6.78, 1.34, 6.57], [3.51, 8.03, 6.58], [3.01, 0.02, 9.87], [3.71, 3.82, 2.03], [7.94, 6.05, 2.61], [0.93, 4.82, 4.76], [1.68, 3.6, 0.61], [2.32, 4.22, 6.73], [7.93, 3.65, 2.32], [4.46, 3.94, 8.01], [5.46, 10.1, 2.91], [4.93, 10.14, 5.89], [2.56, 10.29, 7.31], [7.45, 10.31, 4.37], [10.22, 5.0, 2.55], [9.81, 0.95, 3.21], [6.44, 5.12, 6.93], [7.48, 1.08, 1.94], [2.18, 2.18, 8.51], [0.0, 2.4, 9.68], [9.54, 7.81, 6.73], [8.83, 4.01, 8.48], [4.99, 6.72, 8.45], [7.05, 0.57, 9.26], [3.12, 1.9, 6.27], [2.89, 7.77, 9.77], [4.52, 5.61, 3.63], [5.26, 3.07, 5.76], [6.94, 8.58, 9.13], [4.54, 9.23, 8.46], [9.32, 8.95, 9.0], [7.64, 8.18, 3.44], [0.29, 2.65, 6.96], [9.1, 1.15, 5.66], [6.34, 7.96, 6.96], [3.72, 8.63, 3.95], [3.51, 1.45, 1.74], [1.41, 8.67, 5.45], [6.61, 4.7, 4.35], [10.03, 6.84, 4.37], [9.94, 3.02, 4.38], [0.68, 0.24, 9.03], [5.81, 5.0, 1.82], [8.04, 9.74, 6.88], [9.32, 0.17, 0.51], [3.31, 9.38, 1.66], [3.51, 6.77, 1.59], [3.79, 1.16, 4.07], [8.89, 1.39, 8.14], [5.33, 0.4, 0.44], [4.24, 5.72, 6.14], [2.55, 6.61, 4.61], [1.41, 7.82, 2.82], [0.95, 8.77, 0.44], [7.91, 6.33, 5.46], [8.1, 3.43, 6.25], [4.98, 8.47, 0.29], [0.8, 4.47, 8.68], [10.38, 6.67, 8.82], [7.86, 6.33, 8.4], [9.76, 5.19, 6.53], [1.11, 0.94, 5.18], [4.74, 1.28, 8.16], [9.65, 4.7, 0.25], [7.49, 2.31, 4.24], [8.7, 7.04, 0.17], [6.64, 2.97, 8.51], [9.98, 2.64, 1.67], [1.2, 6.17, 0.53], [5.85, 2.74, 0.81]]}}, "density": {"method": "The volume that VASP's r²SCAN gave after the learned potential's quench.", "known_error": "Against 31 measured amorphous metals it was 3% high on average, and its root-mean-square error in a change was 9%.", "g_per_cm3": 7.62}}